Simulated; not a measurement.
{"formula": "C16H17NSi", "space_group": "P2_1/m", "property": "Bader charges", "method": {"name": "r²SCAN+rVV10, with Bader's analysis of the density", "program": "our DFT code", "known_error": "In our tests on over 100 crystals, our DFT code's and VASP's mean charges of an element differed by 0.01 e in the median, and by about 0.3 e at most, in perchlorates, where our DFT code's match a calculation with all the electrons."}, "notes": ["Sites are numbered by element in the order of the structure's list, and are given only where an element's atoms differ by 0.05 e or more.", "A Bader charge is not an oxidation state: in a salt it's usually smaller, and in an alloy it also counts how the atoms share the space.", "Our own script averages the atoms' charges, and gives any maximum of the density on a bond between two like atoms of a non-metal or metalloid to those atoms.", "The remaining notes are on the crystal's structure and ground state.", "In a crystal of molecules, the gap in r²SCAN+rVV10 was typically 35 to 45% narrower than by G₀W₀ in our tests."], "structure": {"cell": {"a": 9.048, "b": 6.9, "c": 10.465, "beta": 96.29}, "sites": [["N", "2e", 0.2523, 0.25, 0.4189], ["H", "2e", 0.0448, 0.25, 0.9719], ["H", "2e", 0.0725, 0.25, 0.738], ["H", "2e", 0.3486, 0.25, 0.7381], ["H", "2e", 0.4548, 0.25, 0.5289], ["H", "2e", 0.4442, 0.25, 0.9885], ["H", "2e", 0.653, 0.25, 0.1662], ["H", "2e", 0.6717, 0.25, 0.3987], ["H", "2e", 0.7733, 0.25, 0.9643], ["H", "2e", 0.8215, 0.25, 0.6101], ["H", "4f", 0.2783, 0.1214, 0.9443], ["H", "4f", 0.311, 0.582, 0.2643], ["H", "4f", 0.4731, 0.0468, 0.317], ["H", "4f", 0.4493, 0.5499, 0.1595], ["Si", "2e", 0.2973, 0.25, 0.1718], ["C", "2e", -0.004, 0.25, 0.0619], ["C", "2e", 0.0177, 0.25, 0.2924], ["C", "2e", 0.0326, 0.25, 0.531], ["C", "2e", 0.0881, 0.25, 0.1774], ["C", "2e", 0.1036, 0.25, 0.4167], ["C", "2e", 0.1233, 0.25, 0.6487], ["C", "2e", 0.2755, 0.25, 0.6492], ["C", "2e", 0.3348, 0.25, 0.5311], ["C", "2e", 0.3241, 0.25, -0.0048], ["C", "2e", 0.7733, 0.25, 0.1687], ["C", "2e", 0.7922, 0.25, 0.4055], ["C", "2e", 0.8404, 0.25, 0.0569], ["C", "2e", 0.8603, 0.25, 0.2886], ["C", "2e", 0.8744, 0.25, 0.522], ["C", "4f", 0.3921, 0.0203, 0.2337]], "relaxed_in": "r²SCAN+rVV10", "starting_structure": "a measured one from the Crystallography Open Database"}, "values": {"mean_charges_e": {"N": -1.32, "H": 0.03, "Si": 2.92, "C": -0.13}, "charges_of_unlike_sites_e": {"H1": 0.04, "H2": 0.06, "H3": 0.08, "H4": 0.04, "H5": -0.01, "H6": 0.05, "H7": 0.04, "H8": 0.05, "H9": 0.04, "H10": 0.01, "H11": 0.01, "H12": 0.01, "H13": 0.0, "C1": -0.05, "C2": -0.02, "C3": 0.0, "C4": -0.65, "C5": 0.54, "C6": -0.03, "C7": -0.02, "C8": 0.59, "C9": -0.76, "C10": -0.05, "C11": -0.03, "C12": -0.04, "C13": -0.01, "C14": -0.02, "C15": -0.75}, "mean_basin_volumes_Å3": {"N": 13.7, "H": 7.1, "Si": 4.5, "C": 11.3}}, "ground_state": {"method": "r²SCAN+rVV10", "program": "our DFT code", "energy_above_hull_meV_per_atom": 168, "magnetic_order": "none"}, "run_times": {"this_property": ["Our DFT code, r²SCAN+rVV10 single point with Bader charges (70 atoms, 72 k-points): 35 s on 16 vCPUs (Intel Xeon)."]}}